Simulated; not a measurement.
{"formula": "Fe10O11", "space_group": "P-1", "property": "a calculation that gave no result", "of": {"calculation": "a swap", "settings": {"elements": "electronegative"}}, "method": {"name": "a swap, for the crystal as relaxed in r²SCAN+U (U = 2.5 eV on Fe)", "program": "dft"}, "notes": ["The remaining notes are on the crystal's structure and ground state.", "In our tests on oxides, the gap in r²SCAN with a U missed measured ones by 0.5 eV on average, and was about as often too wide as too narrow.", "r²SCAN+U can choose the wrong magnetic order, or give one to a crystal that really has none."], "caution": "Some of these results are doubtful; see the notes after them.", "structure": {"cell": {"a": 5.339, "b": 6.699, "c": 6.773, "alpha": 107.16, "beta": 99.28, "gamma": 104.33}, "sites": [["Fe", "2i", 0.0603, 0.6857, 0.9179], ["Fe", "2i", 0.1551, 0.0552, 0.7387], ["Fe", "2i", 0.2255, 0.402, 0.5641], ["Fe", "2i", 0.324, 0.7678, 0.3607], ["Fe", "2i", 0.4115, 0.1606, 0.1838], ["O", "1a", 0, 0, 0], ["O", "2i", 0.0809, 0.3748, 0.8282], ["O", "2i", 0.1752, 0.7235, 0.6535], ["O", "2i", 0.2567, 0.072, 0.4485], ["O", "2i", 0.3288, 0.447, 0.2904], ["O", "2i", 0.4409, 0.8397, 0.0965]], "relaxed_in": "r²SCAN+U (U = 2.5 eV on Fe)", "starting_structure": "a calculated one from the Materials Project"}, "ground_state": {"method": "r²SCAN+U", "program": "dft", "energy_above_hull_meV_per_atom": 51, "magnetic_order": "antiferromagnetic"}, "notes_on_the_results": {"notes": ["Those differ slightly, which adds to the error of any difference between the runs, and can by itself fail a check.", "It was stopped before it finished.", "The remaining notes are on the crystal's structure and ground state.", "Another structure of this formula, one from the Materials Project in space group P-1 too but with its atoms arranged differently, lies 9 meV per atom below the crystal.", "The lowest calculated mixture of competing phases rests on the fitted energy of Fe, with which that metal's compounds are usually off by 0.1 eV for each of its atoms, and seldom by over 0.3. Alloys and other metal-rich compounds of Fe are left out in r²SCAN+U, and one of them might lower the mixture."]}, "run_times": {"this_calculation": ["The learned potential PET-OMat, relaxations of a supercell with an antisite pair (126 atoms, 42 defect positions): 3.2 min on 16 vCPUs (AMD EPYC).", "r²SCAN+U relaxation in a fixed cell, 40 runs (126 atoms, 8 k-points, spin-polarised): from 22 min (11 steps) to 88 min (61 steps) on 16 vCPUs (AMD EPYC), summing to 39 h.", "r²SCAN+U relaxation in a fixed cell, unconverged, 3 runs (126 atoms, 8 k-points, spin-polarised): from 1.7 h (60 steps) to 1.8 h (62 steps) on 16 vCPUs (AMD EPYC), summing to 5.3 h.", "r²SCAN+U relaxation in a fixed cell, with its SCF unconverged, 6 runs (126 atoms, 8 k-points, spin-polarised): 51 to 88 min each on 16 vCPUs (AMD EPYC), summing to 6.1 h.", "r²SCAN+U single point, 15 runs (spin-polarised): from 22 s (42 atoms, 24 k-points) to 18 min (126 atoms, 8 k-points) on 16 vCPUs (AMD EPYC), summing to 3.4 h.", "r²SCAN+U relaxation in a fixed cell, unfinished (126 atoms, 8 k-points, spin-polarised): 5.0 h on 16 vCPUs (AMD EPYC).", "r²SCAN+U single point, with its SCF unconverged, 23 runs (126 atoms, 8 k-points, spin-polarised): 1.9 to 2.9 h each on 16 vCPUs (AMD EPYC), summing to 50 h.", "r²SCAN+U single point, 10 runs (126 atoms, 8 k-points, spin-polarised): 66 min to 2.2 h each on 32 vCPUs, summing to 16 h.", "Together these used 2266 vCPU-hours."]}}